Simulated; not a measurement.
{"formula": "RbK3(TeO3)2", "space_group": "P321", "property": "Bader charges", "method": {"name": "r²SCAN, with Bader's analysis of the density", "program": "our DFT code", "known_error": "In our tests on over 100 crystals, our DFT code's and VASP's mean charges of an element differed by 0.01 e in the median, and by about 0.3 e at most, in perchlorates, where our DFT code's match a calculation with all the electrons."}, "notes": ["A Bader charge is not an oxidation state: in a salt it's usually smaller, and in an alloy it also counts how the atoms share the space.", "Our own script averages the atoms' charges, and gives any maximum of the density on a bond between two like atoms of a non-metal or metalloid to those atoms.", "The values leave out spin–orbit coupling.", "The remaining notes are on the crystal's structure and ground state.", "The gap in r²SCAN is typically 20 to 30% too narrow, by our tests."], "values": {"mean_charges_e": {"Rb": 0.85, "K": 0.86, "Te": 2.12, "O": -1.28}, "mean_basin_volumes_Å3": {"Rb": 26.0, "K": 20.7, "Te": 25.1, "O": 19.4}}, "structure": {"cell": {"a": 6.336, "c": 7.323}, "sites": [["Rb", "1a", 0, 0, 0], ["K", "1b", 0, 0, 0.5], ["K", "2d", "1/3", "2/3", 0.3781], ["Te", "2d", "1/3", "2/3", 0.8424], ["O", "6g", 0.1076, 0.726, 0.7256]], "relaxed_in": "r²SCAN", "starting_structure": "a calculated one from the Open Quantum Materials Database"}, "ground_state": {"method": "r²SCAN", "program": "our DFT code", "energy_above_hull_meV_per_atom": 13, "magnetic_order": "none"}, "run_times": {"this_property": ["Our DFT code, r²SCAN single point with Bader charges (12 atoms, 144 k-points): 28 s on 4 vCPUs (Intel Xeon)."]}}